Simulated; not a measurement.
{"series": "Al on La's site in different crystals", "what_changes": "the host, in order of its band gap", "about": "These values are gathered from the members' own records, and the series may have further members that aren't given here. A pair of members is compared in the methods that have both. The methods disagree on it if two put it in opposite orders, each by more than any stated margin, and it's otherwise too close to tell if one is within that margin. Signs are counted likewise. A percentage is null where the mean size is within the margin. Agreement between methods doesn't show that they're right.", "quantities": [{"quantity": "the donor level, at which it stops being positive, in eV below the conduction-band bottom", "methods_and_checks": ["Each member is one guest atom in a supercell at one k-point, corrected for the cell's size, and usually by a larger cell in r²SCAN, which in narrow gaps has four. With VASP its structures were searched for in PBEsol and relaxed in r²SCAN, with rVV10 where that is named. The hybrids HSE06 and DD-RSH-CAM, in our DFT code, start mainly from those and from each other's, and r²SCAN's levels are set against HSE06's band edges, so the three aren't independent. Spin–orbit coupling is left out. Where an element has several sites, members may be on different ones. A value that isn't settled is left out, and the members' own records have further doubts. On 104 measured levels r²SCAN was 14% of the gap off on average, which passed our mark. It missed on 3d metals on a site and in Ge. On 105 measured levels HSE06 was 13% of the gap off on average, which passed our mark. It missed on 3d metals on a site, on interstitials and in Ge. On 98 measured levels DD-RSH-CAM was 16% of the gap off on average, which passed our mark. It missed on 3d metals on a site, on interstitials, in Ge, on single acceptors, on interstitial hydrogen and on 3d metals. The tests of the method as it's run here weren't blind: the calculation, and our rules for which values count, were refined after results on those cases had been seen, though nothing was fitted to them. In earlier blind tests against measurement, all three passed our mark on hydrogen and missed it on single donors, and r²SCAN passed it on 3d metals and missed it on single acceptors. A level in the gap is never negative, so the tally of signs says nothing here."], "members": [{"member": "La2O3 (Ia-3)", "note": "It is (+2/0) in each method.", "r²SCAN": 3.84, "HSE06": 3.65, "DD-RSH-CAM": 3.87}, {"member": "La2O3 (P-3m1)", "note": "It is (+2/0) in each method. It was also given starting structures that our other runs suggested, which other members may have lacked.", "r²SCAN": 4.32, "HSE06": 4.15, "DD-RSH-CAM": 4.39}], "agreement": {"margin": 0.05, "all methods": {"on_each_member's_sign": {"agree": 2, "disagree": 0}, "on_each_pair's_order": {"agree": 1, "disagree": 0}}, "HSE06 against r²SCAN": {"on_each_member's_sign": {"agree": 2, "disagree": 0}, "on_each_pair's_order": {"agree": 1, "disagree": 0}, "mean_difference": -0.18, "mean_absolute_difference_as_percent_of_the_mean_size": 4.4, "mean_absolute_difference_in_changes_between_members_as_percent_of_their_mean_size": 4.2}, "DD-RSH-CAM against r²SCAN": {"on_each_member's_sign": {"agree": 2, "disagree": 0}, "on_each_pair's_order": {"agree": 1, "disagree": 0}, "mean_difference": 0.05, "mean_absolute_difference_as_percent_of_the_mean_size": 1.2, "mean_absolute_difference_in_changes_between_members_as_percent_of_their_mean_size": 8.3}}}, {"quantity": "the acceptor level, at which it turns negative, in eV above the valence-band top", "methods_and_checks": ["Each member is one guest atom in a supercell at one k-point, corrected for the cell's size, and usually by a larger cell in r²SCAN, which in narrow gaps has four. With VASP its structures were searched for in PBEsol and relaxed in r²SCAN, with rVV10 where that is named. The hybrids HSE06 and DD-RSH-CAM, in our DFT code, start mainly from those and from each other's, and r²SCAN's levels are set against HSE06's band edges, so the three aren't independent. Spin–orbit coupling is left out. Where an element has several sites, members may be on different ones. A value that isn't settled is left out, and the members' own records have further doubts. On 104 measured levels r²SCAN was 14% of the gap off on average, which passed our mark. It missed on 3d metals on a site and in Ge. On 105 measured levels HSE06 was 13% of the gap off on average, which passed our mark. It missed on 3d metals on a site, on interstitials and in Ge. On 98 measured levels DD-RSH-CAM was 16% of the gap off on average, which passed our mark. It missed on 3d metals on a site, on interstitials, in Ge, on single acceptors, on interstitial hydrogen and on 3d metals. The tests of the method as it's run here weren't blind: the calculation, and our rules for which values count, were refined after results on those cases had been seen, though nothing was fitted to them. In earlier blind tests against measurement, all three passed our mark on hydrogen and missed it on single donors, and r²SCAN passed it on 3d metals and missed it on single acceptors. A level in the gap is never negative, so the tally of signs says nothing here."], "members": [{"member": "La2O3 (Ia-3)", "r²SCAN": 4.54, "HSE06": 4.52, "DD-RSH-CAM": 5.27}, {"member": "La2O3 (P-3m1)", "note": "It was also given starting structures that our other runs suggested, which other members may have lacked.", "r²SCAN": 4.74, "HSE06": 4.81, "DD-RSH-CAM": 5.51}], "agreement": {"margin": 0.05, "all methods": {"on_each_member's_sign": {"agree": 2, "disagree": 0}, "on_each_pair's_order": {"agree": 1, "disagree": 0}}, "HSE06 against r²SCAN": {"on_each_member's_sign": {"agree": 2, "disagree": 0}, "on_each_pair's_order": {"agree": 1, "disagree": 0}, "mean_difference": 0.025, "mean_absolute_difference_as_percent_of_the_mean_size": 1.0, "mean_absolute_difference_in_changes_between_members_as_percent_of_their_mean_size": 45.0}, "DD-RSH-CAM against r²SCAN": {"on_each_member's_sign": {"agree": 2, "disagree": 0}, "on_each_pair's_order": {"agree": 1, "disagree": 0}, "mean_difference": 0.75, "mean_absolute_difference_as_percent_of_the_mean_size": 16.2, "mean_absolute_difference_in_changes_between_members_as_percent_of_their_mean_size": 20.0}}}, {"quantity": "formation energy from the elements at 0 K, with the Fermi level in mid-gap, in eV", "methods_and_checks": ["The guest comes from its element at 0 K, and any atom that it replaces returns to its own, so no compound limits their chemical potentials. The Fermi level is in the middle of HSE06's gap, and each method has its own lowest charge there. The elements have r²SCAN's structures and magnetic orders in each method, but for weak moments and moves worth under 0.05 eV, and any change that r²SCAN found in a larger supercell is added in each. Unless it's noted otherwise, the r²SCAN and rev-vdW-DF2 values are VASP's, shifted by our DFT code's difference from it on single points in r²SCAN. The HSE06 value comes from the same code and supercells as its levels, with no dispersion forces. The rev-vdW-DF2 value comes from single points in VASP on r²SCAN's structures and spins, at each charge within 0.5 eV of the lowest in r²SCAN. HSE06's and rev-vdW-DF2's formation energies haven't been checked against measurements."], "members": [{"member": "La2O3 (Ia-3)", "note": "HSE06's value rests on elemental La, and a hybrid is poorly suited to a metal with partly filled d bands.", "r²SCAN": 2.97, "HSE06": 3.13, "rev-vdW-DF2": 2.86}, {"member": "La2O3 (P-3m1)", "note": "HSE06's value rests on elemental La, and a hybrid is poorly suited to a metal with partly filled d bands. It was also given starting structures that our other runs suggested, which other members may have lacked.", "r²SCAN": 1.94, "HSE06": 1.9, "rev-vdW-DF2": 1.99}], "agreement": {"margin": 0.1, "all methods": {"on_each_member's_sign": {"agree": 2, "disagree": 0}, "on_each_pair's_order": {"agree": 1, "disagree": 0}}, "HSE06 against r²SCAN": {"on_each_member's_sign": {"agree": 2, "disagree": 0}, "on_each_pair's_order": {"agree": 1, "disagree": 0}, "mean_difference": 0.06, "mean_absolute_difference_as_percent_of_the_mean_size": 4.1, "mean_absolute_difference_in_changes_between_members_as_percent_of_their_mean_size": 19.4}, "rev-vdW-DF2 against r²SCAN": {"on_each_member's_sign": {"agree": 2, "disagree": 0}, "on_each_pair's_order": {"agree": 1, "disagree": 0}, "mean_difference": -0.03, "mean_absolute_difference_as_percent_of_the_mean_size": 3.3, "mean_absolute_difference_in_changes_between_members_as_percent_of_their_mean_size": 15.5}}}]}